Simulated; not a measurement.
{"formula": "YRh4B4", "space_group": "P4_2/nmc", "property": "vacancy", "of": {"defect": "Y vacancy", "charge": 0}, "method": {"name": "r²SCAN supercell, relaxed in a fixed cell", "program": "dft", "known_error": "In 25 pure metals the vacancy's energy was 0.3 eV from the measured one on average and up to 1.1 eV off; no alloy or metallic compound was checked, and of magnetic compounds only two oxides, whose O vacancies were 0.3 and 0.9 eV too high."}, "notes": ["It is in a supercell of 72 atoms that repeats every 10.6 Å.", "In the compound the chemical potential of Y is at most its element's, and wherever it is lower, the vacancy costs less by as much.", "The remaining notes are on the crystal's structure and ground state.", "A real form can lie above another if it is made at high pressure or temperature. DFT can also misrank two forms, as r²SCAN puts rutile above anatase, and hcp Co above bcc."], "caution": "Some of these results are doubtful; see the notes after them.", "values": {"formation_energy_with_its_atom_put_in_its_element_eV": 4.3, "the_same_with_no_atom_moved_eV": 4.52, "element_as": "hcp Y (space group P6_3/mmc, ferromagnetic in r²SCAN, unlike the real metal; the moments lower that metal by about 40 meV per Y atom)", "change_of_net_moment_muB": 0.0}, "structure": {"origin_choice": 2, "cell": {"a": 5.309, "c": 7.416}, "sites": [["Y", "2a", 0.75, 0.25, 0.75], ["Rh", "8g", 0.25, 0.5016, 0.6047], ["B", "8g", 0.25, 0.0799, 0.9003]], "relaxed_in": "r²SCAN", "starting_structure": "a measured one from the Crystallography Open Database"}, "ground_state": {"method": "r²SCAN", "program": "dft", "energy_above_hull_meV_per_atom": 19, "magnetic_order": "none"}, "notes_on_the_results": {"notes": ["Relaxing moves the nearest atoms: 12 Rh by 0.04 Å inwards on average; 12 B by under 0.01 Å on average.", "One Y lies 7.4 Å away, about as far as the supercell reaches, yet its bond to one B, which is 5.1 Å from the defect, goes from 3.13 to 3.24 Å. So the distortion may be that of the defect and its copies together, and a lone one's may differ. A learned potential (PET-OMat) gave DFT its first guess, and found no other low minimum by pushing the atoms around this vacancy.", "The remaining notes are on the crystal's structure and ground state.", "Another structure of this formula, one built by analogy with a form of YIr₄B₄, in space group P4_2/n, lies 13 meV per atom below the crystal."]}, "run_times": {"this_property": ["The learned potential PET-OMat, relaxations of a supercell with a vacancy (71 atoms, 1 defect position): 33 s on 16 vCPUs (Intel Xeon).", "r²SCAN relaxation in a fixed cell, 2 runs (3×3×3 k-mesh): 26 s (71 atoms, 4 steps) and 41 s (72 atoms, 6 steps) on 16 vCPUs (AMD EPYC).", "r²SCAN single point, 5 runs: from 14 s (18 atoms, 768 k-points) to 84 s (71 atoms, 192 k-points) on 16 vCPUs (AMD EPYC), summing to 3.8 min.", "r²SCAN single point (18 atoms, 108 k-points): 27 s on 4 vCPUs (AMD EPYC).", "Together these used 90 vCPU-minutes.", "Its runs, timed or not, include those on the perfect crystal, but not any shared ones behind its element's energy."]}}